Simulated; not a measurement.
{"formula": "Se", "space_group": "C222_1", "property": "Pockels effect", "method": {"name": "r²SCAN perturbation theory for χ⁽²⁾, the Raman tensors and the Born charges, and r²SCAN+rVV10 finite displacements for the vibrations at Γ, in a clamped cell at 0 K and at low optical frequency", "program": "The DFT code, with our own scripts for combining those by Veithen, Gonze and Ghosez's formula", "known_error": "In our tests on three crystals whose gaps in r²SCAN are under 1.5 eV, CdSe's r was 0.9 times the measured one, GaAs's 1.4 times, and CuCl's had the wrong sign."}, "notes": ["r is in Voigt's notation, with x, y and z along a, b and c. Symmetry gives the entries that aren't listed, and all change sign in the inverted crystal.", "Each largest value is over all polarisations of the light and directions of the field. The field's sense, which isn't given, is the one that makes r positive, and its parts' signs follow that.", "A field E changes the refractive index n by −n³rE/2.", "The remaining notes are on the crystal's structure and ground state.", "The crystal's relaxation began in space group C2 with 4 atoms in the primitive cell, and ended within 0.03 Å of the higher symmetry of space group C222_1.", "The gap in r²SCAN+rVV10 is typically 20 to 30% too narrow, by our tests."], "caution": "The crystal's structure or ground state is in some doubt; see the notes after the results.", "values": {"largest_r_pm_per_V": 3.91, "largest_n3r_pm_per_V": 81.9, "largest_n3r_over_the_permittivity_along_the_field_pm_per_V": 10.8, "of_the_largest_r": {"light_polarised": "at θ = 69° from z and φ = 45° from x", "field": "at θ = 30° from z and φ = 42° from x", "electrons_part_pm_per_V": 3.26, "ions_part_pm_per_V": 0.65, "clamped_permittivity_along_the_field": 9.35, "vibrations_that_give_most": [{"frequency_cm-1": 56, "part_pm_per_V": 0.48, "kinetic_energy": "100% on Se"}, {"frequency_cm-1": 127, "part_pm_per_V": 0.16, "kinetic_energy": "100% on Se"}, {"frequency_cm-1": 105, "part_pm_per_V": 0.12, "kinetic_energy": "100% on Se"}]}, "of_the_largest_n3r": {"light_polarised": "at θ = 49° from z and φ = 41° from x", "field": "at θ = 53° from z and φ = 47° from x", "refractive_index": 2.828, "r_pm_per_V": 3.62, "electrons_part_pm_per_V": 2.95, "ions_part_pm_per_V": 0.67, "vibrations_that_give_most": [{"frequency_cm-1": 127, "part_pm_per_V": 0.45, "kinetic_energy": "100% on Se"}, {"frequency_cm-1": 105, "part_pm_per_V": 0.25, "kinetic_energy": "100% on Se"}]}, "of_the_largest_n3r_over_the_permittivity": {"light_polarised": "at θ = 42° from z and φ = 29° from x", "field": "at θ = 75° from z and φ = 65° from x", "refractive_index": 2.902, "r_pm_per_V": 3.15, "electrons_part_pm_per_V": 2.48, "ions_part_pm_per_V": 0.67, "clamped_permittivity_along_the_field": 7.13, "vibrations_that_give_most": [{"frequency_cm-1": 127, "part_pm_per_V": 0.78, "kinetic_energy": "100% on Se"}, {"frequency_cm-1": 296, "part_pm_per_V": -0.26, "kinetic_energy": "100% on Se"}]}, "r_pm_per_V": {"r63": -3.87, "r41": -3.07, "r52": -2.84}, "electrons_parts_pm_per_V": {"r63": -3.27, "r41": -2.57, "r52": -2.17}, "ions_parts_pm_per_V": {"r63": -0.6, "r41": -0.49, "r52": -0.67}, "refractive_indices_for_light_polarised": {"along a": 2.758, "along b": 2.535, "along c": 3.108}}, "measured": ["Measured on Se (trigonal, P3121): refractive index 2.744 (at 4000 nm, in the basal plane).", "Measured on Se (trigonal, P3121): refractive index 3.58 (along c, 300 K, from 9 to 23 um).", "Measured on Se (P3121): refractive index 2.79 (single crystal, at 1060 nm, in the basal plane, 293 K).", "Measured on Se (trigonal, P3121): refractive index 3.46 (single crystal, at 3390 nm, along c, 296 K).", "Measured on Se (P3121): refractive index 3 (at 589 nm, in the basal plane, uniaxial form).", "Measured on Se (phase not stated): refractive index 3.46 (along c, n_infinity, electronic long-wavelength limit)."], "structure": {"cell": {"a": 5.477, "b": 8.5, "c": 5.02}, "sites": [["Se", "8c", 0.1932, 0.1049, 0.1689]], "relaxed_in": "r²SCAN+rVV10", "starting_structure": "a calculated one from the Alexandria database"}, "ground_state": {"method": "r²SCAN+rVV10", "program": "dft", "energy_above_hull_meV_per_atom": 39, "magnetic_order": "none"}, "notes_on_the_results": {"notes": ["The electrons' response keeps r²SCAN's own gap, which is about 1.5 eV on its k-mesh, though a mesh can miss the band edges. The cell is clamped, as above its acoustic resonances, so the part that a piezoelectric strain adds is left out.", "The remaining notes are on the crystal's structure and ground state.", "Another structure of this formula, a measured one (COD 9008579) in space group P3_221, lies 39 meV per atom below the crystal."]}, "run_times": {"this_property": ["r²SCAN DFPT Raman tensors and χ⁽²⁾ with their ground state (4 atoms, 5×5×5 k-mesh, 10×10×10 k-mesh for the density and further k-points of its own for the field's response): 3.4 min on 16 vCPUs (Intel Xeon).", "r²SCAN+rVV10 finite-difference Γ-point phonons with their ground state (4 atoms, 128 k-points): 21 s on 16 vCPUs (Intel Xeon).", "r²SCAN DFPT permittivity and Born charges with their ground state (4 atoms, 128 k-points, 336-point k-mesh for the density and further k-points of its own for the field's response): 78 s on 4 vCPUs (Intel Xeon).", "Together these used 65 vCPU-minutes."]}}